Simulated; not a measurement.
{"formula": "Ti0.1Zr0.9S3", "space_group": "P2_1/m", "property": "random alloy", "of": {"alloy": "Ti1-xZrxS3", "x": 0.9}, "method": {"name": "r²SCAN+rVV10 on a special quasirandom cell of 120 atoms, at 0 K and without the entropy of mixing; the gap is HSE06's without spin–orbit coupling, self-consistent on one k-point, plus what a dense mesh adds in the end members, and with degenerate band edges averaged", "program": "The DFT code, and icet 4.0 for the arrangement", "known_error": "In our tests on 150 semiconductors to which it gave 1 to 4 eV, HSE06 missed the measured gap by 0.3 eV on average, and was up to about 1 eV too narrow in ionic ones."}, "notes": ["In our tests two codes' mixing energies differed by up to 1.3 meV per atom, which here would be 0.06 eV in the interaction parameter.", "The cell holds only 3 Ti atoms, so it is a rough stand-in for a random alloy, above all for the bowing.", "The distances are means over each shared site's 8 nearest atoms.", "The formation energy is relative to ω-Ti (lower in r²SCAN+rVV10 than its usual form), ω-Zr (lower in r²SCAN+rVV10 than its usual form) and orthorhombic S₈.", "Coordinates of k are in the reciprocal axes of the conventional cell."], "caution": "Some of these results are doubtful; see the notes after them.", "structure": {"cell": {"a": 5.133, "b": 3.615, "c": 9.007, "beta": 97.36}, "sites": [[{"Ti": 0.1, "Zr": 0.9}, "2e", 0.2156, 0.25, 0.3458], ["S", "2e", 0.0271, 0.25, 0.8274], ["S", "2e", 0.6253, 0.25, 0.8305], ["S", "2e", 0.7376, 0.25, 0.4461]], "relaxed_in": "r²SCAN+rVV10", "starting_structure": "one between the relaxed TiS3 and ZrS3, both begun in the structure of TiS3, which is a measured one from the Crystallography Open Database"}, "values": {"band_gap_eV": 1.9, "band_gap_with_spin_orbit_eV": 1.9, "gap_type": null, "valence_top_at": "near k = (0.22, 0, −0.02)", "conduction_bottom_at": "zone-boundary point k = (0, 0, 0.5)", "least_direct_gap_eV": 1.94, "gaps_to_the_conduction_edge_at_other_points_eV": {"Γ": 1.97, "zone-boundary point k = (0.5, 0, 0)": 2.33}, "bowing_at_this_x_eV": 0.12, "end_members_gaps_in_this_structure_eV": {"TiS3": 1.08, "ZrS3": 1.98}, "mixing_energy_meV_per_atom": 3.0, "interaction_parameter_eV_per_shared_site": 0.135, "formation_energy_eV_per_atom": -1.408, "density_g_per_cm3": 3.67, "volume_Å3_per_atom": 20.72, "volume_above_vegards_law_percent": 0.2, "mean_nearest_neighbour_distances_Å": {"Ti–S": 2.54, "Zr–S": 2.64}}, "ground_state": {"method": "r²SCAN+rVV10", "program": "dft", "energy_above_hull_meV_per_atom": 3}, "notes_on_the_results": {"notes": ["The direct and indirect gaps are too close to tell which is the smaller.", "The bowing is of the gap from near k = (0.22, 0, −0.02) to zone-boundary point k = (0, 0, 0.5), which is 1.30 eV in TiS3 and 1.98 in ZrS3.", "The structure is the supercell's average, in TiS3's symmetry, and the atoms lie up to 0.15 Å from its sites. A learned potential took the relaxation's first steps, and DFT finished it."]}, "run_times": {"this_property": ["r²SCAN+rVV10 single point, 7 runs (8 atoms): from 7 s (80 k-points, light settings) to 20 s (288 k-points) on 4 vCPUs, summing to 84 s.", "r²SCAN+rVV10 relaxation, 2 runs (8 atoms, 8 steps): 15 s (60 k-points) and 19 s (126 k-points) on 4 vCPUs.", "r²SCAN+rVV10 relaxation, 3 runs: from 6 s (8 atoms, 288 k-points, 4 steps) to 2.9 min (120 atoms, 2×2×2 k-mesh, 6 steps) on 16 vCPUs (AMD EPYC), summing to 3.1 min.", "r²SCAN+rVV10 single point with band energies, 7 runs (8 atoms): from 6 s (150 k-points, bands at 22 k-points) to 16 s (150 k-points, bands at 244 k-points) on 4 vCPUs, summing to 64 s.", "r²SCAN+rVV10 single point with band energies, 2 runs: 6 s (8 atoms, 60 k-points, bands at 125 k-points) and 33 s (120 atoms, 1 k-point, bands at 4 k-points) on 16 vCPUs (AMD EPYC).", "The learned potential PET-MAD, first guess at the structure, which DFT may not use (8 atoms): 9 s on 4 vCPUs (AMD EPYC).", "The learned potential PET-MAD, relaxations of the shaken end members, with the choice of their supercell (120 atoms): 80 s on 4 vCPUs (AMD EPYC).", "HSE06 single point with band energies, 4 runs (8 atoms, bands at 5 k-points): from 17 s (120 k-points) to 22 s (15 k-points) on 16 vCPUs (AMD EPYC), summing to 80 s.", "icet and the learned potential PET-MAD, search for a special quasirandom structure, and its relaxation to start DFT from (120 atoms): 84 s on 4 vCPUs (AMD EPYC).", "r²SCAN+rVV10+SOC single point with band energies, 2 runs (8 atoms, 15 k-points, bands at 5 k-points): 12 s each on 4 vCPUs (AMD EPYC).", "HSE06 single point with unfolded bands (120 atoms, 1 k-point, bands at 4 k-points): 31 min on 32 vCPUs (AMD EPYC).", "Together these used 18 vCPU-hours.", "Its runs, timed or not, include those on its pure end members."]}}